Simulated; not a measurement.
{"formula": "Sr2ZnZrSe5", "space_group": "Cmc2_1", "property": "band gap under pressure", "method": {"name": "r²SCAN+rVV10, from cells of slightly less and more volume with the shape and atoms relaxed, at 0 K", "program": "dft", "known_error": "In our tests of r²SCAN on nine mostly stiff crystals without moments, the gap's dE/d ln V was on average 1.0 eV from the measured one and its dE/dP 7 meV per GPa, though a soft crystal's error per GPa can be many times that."}, "caution": "The crystal's structure or ground state is in some doubt; see the notes after the results.", "structure": {"cell": {"a": 4.036, "b": 17.909, "c": 12.687}, "sites": [["Sr", "4a", 0, 0.1101, 0], ["Sr", "4a", 0, 0.1247, 0.3696], ["Zn", "4a", 0, 0.4436, 0.2408], ["Zr", "4a", 0, 0.2083, 0.6664], ["Se", "4a", 0, 0.057, 0.6334], ["Se", "4a", 0, 0.2863, 0.0228], ["Se", "4a", 0, 0.304, 0.3132], ["Se", "4a", 0, 0.3549, 0.6802], ["Se", "4a", 0, 0.5006, 0.4084]], "relaxed_in": "r²SCAN+rVV10", "starting_structure": "a calculated one from the Alexandria database"}, "values": {"gap_slope_with_pressure_meV_per_GPa": -44.9, "gap_slope_with_log_volume_eV": 2.14, "least_direct_gap_slope_with_log_volume_eV": 1.92, "hydrostatic_bulk_modulus_GPa": 47.6}, "ground_state": {"method": "r²SCAN+rVV10", "program": "dft", "energy_above_hull_meV_per_atom": 18, "band_gap_eV": 0.79, "magnetic_order": "none"}, "notes_on_the_results": {"notes": ["With 2% less and more volume (steps of 0.02 in ln V), and the shape and atoms relaxed, the pressure changes by +1.00 and −0.90 GPa, which is a bulk modulus of 47.6 GPa. Each 1% of volume changes a by 0.23%, b by 0.38% and c by 0.40%.", "The r²SCAN+rVV10 gap changes by −44 meV when squeezed and by +42 meV when stretched, so dE/d ln V is 2.14 eV and dE/dP is −44.9 meV per GPa.", "The least direct gap changes by −39 meV when squeezed and by +37 meV when stretched, so its dE/d ln V is 1.92 eV and its dE/dP is −40.3 meV per GPa.", "The remaining notes are on the crystal's structure and ground state.", "At its size, the gap in r²SCAN+rVV10 is typically 20 to 40% too narrow, by our tests, and can be under half the real one."]}, "run_times": {"this_property": ["r²SCAN+rVV10 relaxation in a fixed cell, 6 runs (18 atoms, 120 k-points): from 26 s (4 steps) to 1.9 min (6 steps) on 16 vCPUs, summing to 6.4 min.", "r²SCAN+rVV10 single point with band energies, 3 runs (18 atoms, 81 k-points, bands at 54 k-points): 17 to 36 s each on 16 vCPUs, summing to 74 s.", "Together these used 2.0 vCPU-hours."]}}